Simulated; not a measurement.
{"title": "H* + H* → H₂(g), at two bonded surface atoms (Ga–H and As–H) on GaAs(111)A-2×2", "sort": "recombinative desorption", "process": "epitaxy on GaAs from the vapour, or its doping, pretreatment or contamination", "equation": "H* + H* → H₂(g)", "surface": "GaAs(111)A-2×2: one Ga vacancy in each 2×2 unit. It is clean but for the reacting site. The site is two bonded surface atoms (Ga and As), which each bear H. In the equation, * marks a group on the surface.", "series": [{"series": "recombinative desorption, as the face changes (reaction: H* + H* → H₂(g); crystal: GaAs; cover of the other sites: none)", "what_changes": "the face", "here": "(111)A-2×2, at two bonded surface atoms (Ga–H and As–H)"}, {"series": "recombinative desorption, as the reaction changes (crystal: GaAs; face: (111)A-2×2; cover of the other sites: none; site: two bonded surface atoms)", "what_changes": "the reaction", "here": "H* + H* → H₂(g), at two bonded surface atoms (Ga–H and As–H)"}, {"series": "recombinative desorption, as the crystal changes (reaction: H* + H* → H₂(g); face: (111)A-2×2; cover of the other sites: none; site: two bonded surface atoms)", "what_changes": "the crystal", "here": "GaAs, at two bonded surface atoms (Ga–H and As–H)"}], "method": {"slab": "The slab has 8 atomic layers, and was built at the bulk's r²SCAN+rVV10 lattice constants. Its lowest two layers are held, as is the underside's ending of H on three dangling bonds in four. The top's reconstruction and cover were chosen, and weren't tested against others. For this record DFT relaxed all but the 33 held atoms of the slab's 104 (Ga₄₅As₄₈H₁₁), in a periodic cell of 13.83 by 13.83 Å at 60° (1.66 nm²) that is 27.5 Å high.", "dft": "Plane-wave PAW DFT in our DFT code, with a cutoff of 510 eV (around which the plane waves fade out), a 2×2 mesh of k-points shifted from Γ by 0.5 and 0.5 of a step, Gaussian smearing of 0.02 eV and a dipole correction. Each gas is one molecule in a box, at the same cutoff. Structures were converged on r²SCAN+rVV10's own forces, to 0.03 eV/Å unless a doubt says otherwise, by our optimiser, in which a learned potential only chooses the next point. Each energy is then a single point with a search for lower electronic states, magnetic ones included. The values in HSE06-D3(BJ), rev-vdW-DF2, RPBE and ωB97M-V are such single points on r²SCAN+rVV10's structures, and not those methods' own minima or saddles. RPBE has no dispersion term, so can put a state that dispersion binds, as it does a large adsorbed molecule, far too high.", "search": "Paths were searched with the potential PET-MAD (PET-MAD-S 1.6, learned from r²SCAN without spin), with D3(BJ) added. From 1 choice of reacting atoms it relaxed 95 poses with the bonds half made, tried to climb from 1 of them to saddles, and drove the bonds from 10 other starts, and found 11 paths, repeats included. One of the lowest paths was then tried in DFT. Each saddle has a negative curvature in DFT, and was followed down on both sides. A lower path, or another reaction altogether, may exist.", "zero_point_terms": "They are harmonic, from the vibrations of 8 atoms at and around the reacting bonds, with all the others held. Each is for r²SCAN+rVV10's own states, and needn't suit a method whose value is between others.", "warnings": "The optimiser's points go through the program's interface for dynamics, which can warn of a trajectory's energy whenever the search jumps to an unrelated structure. A real change of electronic state at a given structure shows against its single point, and is then listed as a doubt."}, "known_errors": ["This sort of step missed our check against measurements. Against 6 measured barriers to the desorption of H₂ from Si, Ge and diamond, and of HCl and HBr from Ge, with zero-point terms added and the lowest of our mechanisms for each, r²SCAN+rVV10 was off by 0.33 eV on average (15% of their mean size), and too high in 4. On the same structures the error was 0.34 eV (15%) in HSE06-D3(BJ), 0.43 eV (19%) in rev-vdW-DF2, 0.49 eV (21%) in RPBE. Of 8 differences over 0.3 eV between those cases, r²SCAN+rVV10 had the right sign in 8, and was off by 0.63 eV (39%) on average. Most of the references rest on desorption peaks with an assumed prefactor, and are uncertain by about 15%. The largest misses, on diamond, are each for one mechanism. ", "In 94 random steps of this kind, a second search with two to four times the tries found a path more than 0.1 eV lower, or one with no barrier, in 6, where barriers averaged 1.0 eV. Six slower ones hadn't ended, and neither search can find a mechanism that wasn't among its routes.", "On our structures, mostly of non-metals, VASP's single points repeated 133 of r²SCAN+rVV10's barriers to 0.008 eV on average (1% of their mean size), and 159 reaction energies to 0.012 eV (1%). A finer k-mesh moved such values by under 0.01 eV on average (under 1%), and by 0.17 eV at most.", "Energies are electronic ones, extrapolated to no smearing, with no zero-point, thermal or entropy terms and no spin–orbit coupling. They hold for this slab and coverage, and the slab's size wasn't varied for this case."], "doubts": ["Some of these results are doubtful; see the notes after them."], "reacting_bonds": {"site_and_mechanism": "the two groups join and leave", "bonds_to_form": ["H103–H104"], "bonds_to_break": ["Ga4–H103", "As13–H104"]}, "outcome": "One saddle was found on the path.", "values": [{"quantity": "barrier", "definition": "The energy of the saddle less that of the surface before the step. The path itself starts 0.49 eV above the latter, and no barrier between those two was calculated.", "eV": {"r²SCAN+rVV10": 1.32, "HSE06-D3(BJ)": 1.37, "rev-vdW-DF2": 1.18, "RPBE": 1.23, "ωB97M-V": 1.58}, "agreement": "The slab's 4 methods with dispersion span 0.40 eV, or 30% of r²SCAN+rVV10's value.", "zero_point_term_to_add_eV": {"r²SCAN+rVV10": -0.09}}, {"quantity": "reverse barrier", "definition": "The energy of the saddle less that of the path's end.", "eV": {"r²SCAN+rVV10": 1.46, "HSE06-D3(BJ)": 1.51, "rev-vdW-DF2": 1.55, "RPBE": 1.64, "ωB97M-V": 1.72}, "agreement": "The slab's 4 methods with dispersion span 0.26 eV, or 18% of r²SCAN+rVV10's value.", "zero_point_term_to_add_eV": {"r²SCAN+rVV10": -0.02}}, {"quantity": "reaction energy", "definition": "The energy of the products apart less that of the surface before the step. It's negative where the step releases energy. The surface after is the lowest of 2 relaxed forms.", "eV": {"r²SCAN+rVV10": -0.1, "HSE06-D3(BJ)": -0.07, "rev-vdW-DF2": -0.33, "RPBE": -0.45, "ωB97M-V": -0.07}, "agreement": "The slab's 4 methods with dispersion agree on the sign, and span 0.26 eV. RPBE, without dispersion, has the same sign as r²SCAN+rVV10.", "zero_point_term_to_add_eV": {"r²SCAN+rVV10": -0.12}}, {"quantity": "reaction energy before anything leaves", "definition": "The energy of the path's end less that of the surface before the step.", "eV": {"r²SCAN+rVV10": -0.14, "HSE06-D3(BJ)": -0.14, "rev-vdW-DF2": -0.37, "RPBE": -0.41, "ωB97M-V": -0.14}, "agreement": "The slab's 4 methods with dispersion agree on the sign, and span 0.23 eV, or 164% of r²SCAN+rVV10's value. RPBE, without dispersion, has the same sign as r²SCAN+rVV10.", "zero_point_term_to_add_eV": {"r²SCAN+rVV10": -0.06}}, {"quantity": "desorption energy of what leaves", "definition": "The energy of the products apart less that of the path's end. It includes the surface's relaxation afterwards, and no barrier to it was searched for.", "eV": {"r²SCAN+rVV10": 0.05, "HSE06-D3(BJ)": 0.07, "rev-vdW-DF2": 0.04, "RPBE": -0.04, "ωB97M-V": 0.07}, "agreement": "The slab's 4 methods with dispersion agree on the sign, and span 0.03 eV. RPBE, without dispersion, has the opposite sign to r²SCAN+rVV10.", "zero_point_term_to_add_eV": {"r²SCAN+rVV10": -0.05}}], "rate_constants": {"about": "log₁₀ of rates in s⁻¹ over one saddle at one site, by harmonic transition-state theory. Each takes its method's energies, and r²SCAN+rVV10's quantum vibrations of the atoms that the zero-point terms cover, with those under 50 cm⁻¹ raised to that. The spread is that of the methods with dispersion. It isn't the whole error, since tunnelling, other paths, anharmonic motion and the other atoms' entropy are left out. None is given where a barrier is too low for the theory, or from a molecule that the method binds by under 3kT. They haven't been checked against measurements, and aren't rates of growth or etching.", "tables": [{"of": "From the surface before the step over the saddle.", "rates": [{"celsius": 400, "log10_per_second": {"r²SCAN+rVV10": 3.8, "HSE06-D3(BJ)": 3.5, "rev-vdW-DF2": 4.9, "RPBE": 4.5, "ωB97M-V": 1.9}, "spread_in_decades": 3.0}, {"celsius": 550, "log10_per_second": {"r²SCAN+rVV10": 5.6, "HSE06-D3(BJ)": 5.3, "rev-vdW-DF2": 6.4, "RPBE": 6.1, "ωB97M-V": 3.9}, "spread_in_decades": 2.5}, {"celsius": 700, "log10_per_second": {"r²SCAN+rVV10": 6.8, "HSE06-D3(BJ)": 6.5, "rev-vdW-DF2": 7.5, "RPBE": 7.2, "ωB97M-V": 5.4}, "spread_in_decades": 2.1}]}]}, "states": {"about": "All of these are r²SCAN+rVV10's, unless a key names another method. An atom's number is its place in the cell, and a bonded neighbour is any atom within about 1.3 times the sum of the covalent radii, which at a saddle can be a mere contact. Energies count from the surface before the step, with any arriving gas far away. An imaginary wavenumber is from DFT's curvature along a direction that the optimiser's model gave, so its size is a lower limit. Stiff vibrations are the harmonic ones above 1300 cm⁻¹, of the atoms around the reacting bonds alone. A slab's gap and edges are those of the whole thin slab at its k-points, surface states and underside included, so they aren't the material's own. Those points omit Γ, so they can overstate even the slab's gap, and serve only to compare states. Where a molecule has no bound empty level, its LUMO is a state of its box. The dipole is the whole cell's, and is positive where its positive end is on top.", "in_order": [{"state": "the surface before the step", "is": "a minimum", "energy_eV": 0.0, "lengths_Å": {"H103–H104": 3.76, "Ga4–H103": 1.56, "As13–H104": 1.51}, "stiff_vibrations_per_cm": [1923, 2152], "bonded_neighbours_Å": {"Ga4": "H103 1.56, As17 2.44, As13 2.48, As14 2.50", "As13": "H104 1.51, Ga3 2.40, Ga25 2.46, Ga4 2.48", "H103": "Ga4 1.56", "H104": "As13 1.51"}, "bader_charges_e": {"Ga4": 0.86, "As13": -0.33, "H103": -0.37, "H104": -0.17}, "gap_eV": {"r²SCAN+rVV10": 1.33, "HSE06-D3(BJ)": 1.7}, "band_edges_from_the_vacuum_eV": {"r²SCAN+rVV10": {"highest_filled": -4.65, "lowest_empty": -3.32}, "HSE06-D3(BJ)": {"highest_filled": -4.78, "lowest_empty": -3.08}}, "dipole_e_Å": -0.07}, {"state": "the path's start", "is": "a minimum", "energy_eV": 0.49, "lengths_Å": {"H103–H104": 2.75, "Ga4–H103": 1.55, "As13–H104": 1.6}, "other_bonds_since_the_reactants": "Ga4–H104 formed, and Ga4–As13 parted"}, {"state": "the saddle", "is": "a saddle", "energy_eV": 1.32, "lengths_Å": {"H103–H104": 1.24, "Ga4–H103": 1.67, "As13–H104": 1.76}, "angles_deg": {"Ga4–H103–H104": 73, "As13–H104–H103": 166}, "imaginary_wavenumber_per_cm": 1028, "stiff_vibrations_per_cm": [1588], "bonded_neighbours_Å": {"Ga4": "H103 1.67, H104 1.76, As17 2.40, As14 2.45, As13 2.73", "As13": "H104 1.76, Ga3 2.40, Ga25 2.50, Ga4 2.73", "H103": "Ga4 1.67", "H104": "Ga4 1.76, As13 1.76"}, "bader_charges_e": {"Ga4": 0.77, "As13": -0.48, "H103": -0.33, "H104": -0.02}, "gap_eV": {"r²SCAN+rVV10": 1.36, "HSE06-D3(BJ)": 1.73}, "dipole_e_Å": 0.0}, {"state": "the path's end", "is": "a minimum", "energy_eV": -0.14, "lengths_Å": {"H103–H104": 0.74, "Ga4–H103": 3.06, "As13–H104": 3.6}, "stiff_vibrations_per_cm": [4380], "bonded_neighbours_Å": {"Ga4": "As13 2.40, As17 2.40, As14 2.49", "As13": "Ga3 2.40, Ga4 2.40, Ga25 2.50", "H103": "H104 0.74", "H104": "H103 0.74"}, "bader_charges_e": {"Ga4": 0.65, "As13": -0.57, "H103": 0.0, "H104": 0.0}, "gap_eV": {"r²SCAN+rVV10": 1.34, "HSE06-D3(BJ)": 1.69}, "dipole_e_Å": 0.07}, {"state": "the surface after the step", "is": "a minimum", "bonded_neighbours_Å": {"Ga4": "As13 2.40, As17 2.40, As14 2.49", "As13": "Ga4 2.40, Ga3 2.40, Ga25 2.50"}, "bader_charges_e": {"Ga4": 0.63, "As13": -0.56}, "gap_eV": {"r²SCAN+rVV10": 1.33, "HSE06-D3(BJ)": 1.68}, "band_edges_from_the_vacuum_eV": {"r²SCAN+rVV10": {"highest_filled": -4.57, "lowest_empty": -3.23}, "HSE06-D3(BJ)": {"highest_filled": -4.68, "lowest_empty": -2.99}}, "dipole_e_Å": 0.04}, {"state": "the leaving gas", "is": "a molecule of H₂", "lengths_Å": {"H103–H104": 0.74}, "stiff_vibrations_per_cm": [4430], "bonded_neighbours_Å": {"H103": "H104 0.74", "H104": "H103 0.74"}, "bader_charges_e": {"H103": 0.0, "H104": 0.0}, "homo_lumo_gap_eV": {"r²SCAN+rVV10": 10.91, "HSE06-D3(BJ)": 11.49}}]}, "structures": {"about": "Positions in Å of the reacting groups and the atoms that hold them, with the vacuum along +z. The slab is periodic in its plane, so two bonded atoms may be printed a cell apart. The minima and saddles are r²SCAN+rVV10's.", "the path's start": "Ga3 12.65 2.08 17.43; Ga4 9.11 4.40 18.20; As13 10.27 1.78 17.36; As14 6.86 4.03 17.28; As17 10.24 6.38 17.40; Ga25 10.38 1.94 14.88; H103 9.23 3.97 19.69; H104 10.27 3.37 17.21", "the saddle": "Ga3 12.63 2.11 17.45; Ga4 9.25 4.14 17.76; As13 10.28 1.64 17.38; As14 6.86 3.96 17.26; As17 10.27 6.28 17.39; Ga25 10.34 2.02 14.91; H103 9.34 3.67 19.36; H104 9.79 2.74 18.67", "the path's end": "Ga3 12.59 2.15 17.44; Ga4 9.40 3.99 17.45; As13 10.23 1.74 17.41; As14 6.91 4.00 17.29; As17 10.23 6.24 17.41; Ga25 10.36 1.97 14.93; H103 9.07 4.24 20.48; H104 9.29 3.53 20.40"}, "notes_on_the_results": {"doubts": ["The path's start lies 0.49 eV above the surface before the step. No path up to it was converged, so a higher saddle may lie there."]}, "run_times": ["relaxations with the learned potential PET-MAD and D3(BJ) (104 atoms): 31 s on 8 vCPUs (Intel Xeon).", "search for the step's paths with the learned potential PET-MAD and D3(BJ) (104 atoms): 1,209 s on 16 vCPUs (AMD EPYC).", "r²SCAN+rVV10 relaxation in our DFT code, with the learned potential PET-MAD choosing the steps, 3 runs (102 to 104 atoms): 133 to 227 s each on 16 vCPUs (AMD EPYC).", "r²SCAN+rVV10 single point in our DFT code, with a search for lower electronic states, 7 runs (102 to 104 atoms): 228 to 810 s each on 16 vCPUs (AMD EPYC, Intel Xeon).", "r²SCAN+rVV10 search for saddles and their ends in our DFT code, with the learned potential PET-MAD choosing the steps (104 atoms): 1,096 s on 16 vCPUs (AMD EPYC).", "r²SCAN+rVV10 relaxation of a molecule in our DFT code, with the learned potential PET-MAD choosing the steps (2 atoms): 39 s on 8 vCPUs (Intel Xeon).", "r²SCAN+rVV10 single point of a molecule in our DFT code, with a search for lower electronic states (2 atoms): 69 s on 8 vCPUs (Intel Xeon).", "rev-vdW-DF2 single point of a molecule in our DFT code, with a search for lower electronic states (2 atoms): 23 s on 8 vCPUs (Intel Xeon).", "RPBE single point of a molecule in our DFT code, with a search for lower electronic states (2 atoms): 13 s on 8 vCPUs (Intel Xeon).", "HSE06-D3(BJ) single point of a molecule in our DFT code, with a search for lower electronic states (2 atoms): 37 s on 8 vCPUs (Intel Xeon).", "ωB97M-V single point of a molecule in our DFT code, with a search for lower electronic states (2 atoms): 64 s on 8 vCPUs (Intel Xeon).", "rev-vdW-DF2 single point in our DFT code, with a search for lower electronic states (104 atoms): 548 s on 16 vCPUs (Intel Xeon).", "RPBE single point in our DFT code, with a search for lower electronic states (104 atoms): 184 s on 16 vCPUs (Intel Xeon).", "HSE06-D3(BJ) single point in our DFT code, with a search for lower electronic states (104 atoms): 1,045 s on 32 vCPUs (AMD EPYC).", "ωB97M-V single point in our DFT code, with a search for lower electronic states (104 atoms): 3,323 s on 32 vCPUs (AMD EPYC).", "rev-vdW-DF2 single points on 3 structures in our DFT code, with a search for lower electronic states (104 atoms): 1,119 s on 16 vCPUs (Intel Xeon).", "RPBE single points on 3 structures in our DFT code, with a search for lower electronic states (104 atoms): 595 s on 16 vCPUs (AMD EPYC).", "HSE06-D3(BJ) single points on 3 structures in our DFT code, with a search for lower electronic states (104 atoms): 106 s on one H100.", "ωB97M-V single points on 3 structures in our DFT code, with a search for lower electronic states (104 atoms): 344 s on one H100.", "r²SCAN+rVV10 force constants by finite differences in our DFT code, 4 runs (102 to 104 atoms): 1,756 to 2,857 s each on 16 vCPUs (Intel Xeon, Intel Xeon 6975P-C).", "r²SCAN+rVV10 force constants by finite differences in our DFT code (2 atoms): 47 s on 8 vCPUs (Intel Xeon)."]}